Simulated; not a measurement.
{"formula": "C13H12N4O2", "space_group": "P2_1/m", "property": "spin–orbit splittings at the band edges", "method": {"name": "r²SCAN with spin–orbit coupling", "program": "dft", "known_error": "In our tests on 11 semiconductors with no atom heavier than tellurium, r²SCAN's split-off energies were typically 5% under the measured ones (in Carrier and Wei, arXiv:cond-mat/0403409), while its gaps are usually too narrow, and its spin splittings have had only one test against measurement (Sakano et al., arXiv:1205.3005)."}, "notes": ["The bands, and so the gap, were made self-consistent with spin–orbit coupling, with no atom moved.", "The crystal has an inversion, which with time reversal keeps every level twofold, so no band's spins are split.", "Coordinates of k are in the reciprocal axes of the conventional cell."], "caution": "The crystal's structure or ground state is in some doubt; see the notes after the results.", "structure": {"cell": {"a": 7.718, "b": 6.19, "c": 12.203, "beta": 94.91}, "sites": [["C", "2e", 0.0182, 0.25, 0.4872], ["C", "2e", 0.0575, 0.25, 0.6006], ["C", "2e", 0.2434, 0.25, 0.6456], ["C", "2e", 0.4287, 0.25, 0.2587], ["C", "2e", 0.4274, 0.25, 0.9171], ["C", "2e", 0.5893, 0.25, 0.1012], ["C", "2e", 0.5899, 0.25, 0.9853], ["C", "2e", 0.7462, 0.25, 0.1674], ["C", "2e", 0.7305, 0.25, 0.5118], ["C", "2e", 0.7501, 0.25, 0.9394], ["C", "2e", 0.7692, 0.25, 0.6256], ["C", "2e", 0.9025, 0.25, 0.119], ["C", "2e", 0.905, 0.25, 0.005], ["H", "2e", 0.0276, 0.25, 0.9683], ["H", "2e", 0.1225, 0.25, 0.4329], ["H", "2e", 0.1545, 0.25, 0.7979], ["H", "2e", 0.2916, 0.25, 0.2735], ["H", "2e", 0.3076, 0.25, 0.9586], ["H", "2e", 0.5963, 0.25, 0.4779], ["H", "2e", 0.6645, 0.25, 0.6796], ["H", "2e", 0.7488, 0.25, 0.2562], ["H", "2e", 0.7507, 0.25, 0.8508], ["H", "2e", 1.0237, 0.25, 0.171], ["H", "4f", 0.4909, 0.1048, 0.2948], ["O", "2e", 0.3632, 0.25, 0.5856], ["O", "2e", 0.4321, 0.25, 0.1421], ["N", "2e", 0.2642, 0.25, 0.757], ["N", "2e", 0.4245, 0.25, 0.8113], ["N", "2e", 0.8548, 0.25, 0.4423], ["N", "2e", 0.9328, 0.25, 0.6703]], "relaxed_in": "r²SCAN+rVV10", "starting_structure": "a measured one from the Crystallography Open Database"}, "values": {"r²SCAN_gap_without_the_coupling_eV": 1.7, "r²SCAN_gap_with_the_coupling_eV": 1.7, "valence_top_at": "zone-boundary point k = (0.5, 0, −0.5)", "conduction_bottom_at": "zone-boundary point k = (0.5, 0, −0.5)", "valence_spin_splitting_meV": 0, "valence_spin_splitting_coefficient_α_eV_Å": 0, "conduction_spin_splitting_meV": 0, "conduction_spin_splitting_coefficient_α_eV_Å": 0}, "ground_state": {"method": "r²SCAN+rVV10", "program": "dft", "energy_above_hull_meV_per_atom": 278, "magnetic_order": "none"}, "notes_on_the_results": {"notes": ["Without the coupling, neither edge is a threefold level that lies clear of the other bands, so no split-off energy is given.", "The remaining notes are on the crystal's structure and ground state.", "In our tests on crystals of molecules, so narrow a gap in r²SCAN+rVV10 was typically 25 to 40% narrower than HSE06's, which may itself be too narrow."]}, "run_times": {"this_property": ["r²SCAN single point, 2 runs (62 atoms): 9 s (18 k-points) and 10 s (72 k-points) on 16 vCPUs.", "r²SCAN single point with band energies, 2 runs (62 atoms, 18 k-points): 11 s (bands at 52 k-points) and 18 s (bands at 25 k-points) on 16 vCPUs.", "r²SCAN+SOC single point with band energies (62 atoms, 18 k-points, with a search for the band edges over many further k-points): 43 s on 16 vCPUs (Intel Xeon).", "Together these used 24 vCPU-minutes."]}}